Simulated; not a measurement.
{"formula": "C22H18", "space_group": "P-1", "property": "electric field gradients and quadrupole couplings", "method": {"name": "r²SCAN+rVV10", "program": "dft", "known_error": "In our tests on 74 crystals, 83 quadrupole couplings of various elements lay typically 10% from the measured ones, and within 25% four times in five, though small ones can be far off."}, "notes": ["The gradients are for atoms at rest. Vzz is the tensor's principal value of largest size. A coupling is the size of eQVzz/h, for the isotope's tabulated quadrupole moment Q (Stone, IAEA, INDC(NDS)-0833, 2021). A site's number counts its element's sites in the structure's order.", "Our tests had no ²H. Where water or a CH₃, NH₃ or NH₄ group turns, a measured coupling is an average, and can be far smaller.", "The remaining notes are on the crystal's structure and ground state.", "In a crystal of molecules, the gap in r²SCAN+rVV10 was typically 35 to 45% narrower than by G₀W₀ in our tests."], "caution": "Some of these results are doubtful; see the notes after them.", "structure": {"cell": {"a": 5.899, "b": 9.892, "c": 12.953, "alpha": 109.19, "beta": 90.19, "gamma": 96.38}, "sites": [["C", "2i", 0.0351, 0.211, 0.0131], ["C", "2i", 0.052, 0.0957, 0.8181], ["C", "2i", 0.0868, 0.5795, 0.2267], ["C", "2i", 0.1144, 0.4935, 0.2908], ["C", "2i", 0.1549, 0.1842, 0.9175], ["C", "2i", 0.1749, 0.9682, 0.1886], ["C", "2i", 0.189, 0.852, 0.9922], ["C", "2i", 0.2303, 0.0367, 0.3878], ["C", "2i", 0.2534, 0.5976, 0.155], ["C", "2i", 0.2835, 0.0622, 0.2942], ["C", "2i", 0.2888, 0.3691, 0.456], ["C", "2i", 0.285, 0.7885, 0.548], ["C", "2i", 0.2926, 0.9406, 0.0913], ["C", "2i", 0.3038, 0.1277, 0.499], ["C", "2i", 0.3095, 0.4226, 0.284], ["C", "2i", 0.3257, 0.2929, 0.5326], ["C", "2i", 0.3198, 0.8005, 0.653], ["C", "2i", 0.3418, 0.3297, 0.3499], ["C", "2i", 0.4485, 0.1921, 0.2948], ["C", "2i", 0.4491, 0.5289, 0.1483], ["C", "2i", 0.4622, 0.7849, 0.469], ["C", "2i", 0.4759, 0.4419, 0.2114], ["H", "2i", -0.0179, 0.4772, 0.345], ["H", "2i", 0.0668, 0.3682, 0.7687], ["H", "2i", 0.1161, 0.2791, 0.0906], ["H", "2i", 0.1164, 0.94, 0.3818], ["H", "2i", 0.1503, 0.0718, 0.745], ["H", "2i", 0.1107, 0.7803, 0.5173], ["H", "2i", 0.1725, 0.8016, 0.7034], ["H", "2i", 0.223, 0.4723, 0.4912], ["H", "2i", 0.2292, 0.6637, 0.1046], ["H", "2i", 0.2388, 0.0856, 0.5619], ["H", "2i", 0.2735, 0.3452, 0.6148], ["H", "2i", 0.2843, 0.8316, 0.9182], ["H", "2i", 0.3314, 0.2302, 0.9207], ["H", "2i", 0.3692, 0.6094, 0.7942], ["H", "2i", 0.4011, 0.7756, 0.3878], ["H", "2i", 0.4182, 0.4579, 0.9066], ["H", "2i", 0.4692, 0.9858, 0.0934], ["H", "2i", 0.4706, 0.1849, 0.2099]], "relaxed_in": "r²SCAN+rVV10", "starting_structure": "a measured one from the Crystallography Open Database"}, "values": {"sites": {"C1": {"Vzz_1e21_V_per_m2": 3.11, "asymmetry": 0.04}, "C2": {"Vzz_1e21_V_per_m2": 2.74, "asymmetry": 0.2}, "C3": {"Vzz_1e21_V_per_m2": 3.01, "asymmetry": 0.15}, "C4": {"Vzz_1e21_V_per_m2": 2.66, "asymmetry": 0.2}, "C5": {"Vzz_1e21_V_per_m2": 2.99, "asymmetry": 0.17}, "C6": {"Vzz_1e21_V_per_m2": 2.7, "asymmetry": 0.32}, "C7": {"Vzz_1e21_V_per_m2": 2.85, "asymmetry": 0.26}, "C8": {"Vzz_1e21_V_per_m2": 2.12, "asymmetry": 0.6}, "C9": {"Vzz_1e21_V_per_m2": 3.06, "asymmetry": 0.03}, "C10": {"Vzz_1e21_V_per_m2": 2.06, "asymmetry": 0.82}, "C11": {"Vzz_1e21_V_per_m2": 2.24, "asymmetry": 0.54}, "C12": {"Vzz_1e21_V_per_m2": 2.56, "asymmetry": 0.58}, "C13": {"Vzz_1e21_V_per_m2": 2.7, "asymmetry": 0.18}, "C14": {"Vzz_1e21_V_per_m2": 1.95, "asymmetry": 0.05}, "C15": {"Vzz_1e21_V_per_m2": 2.83, "asymmetry": 0.26}, "C16": {"Vzz_1e21_V_per_m2": 1.95, "asymmetry": 0.05}, "C17": {"Vzz_1e21_V_per_m2": 2.33, "asymmetry": 0.69}, "C18": {"Vzz_1e21_V_per_m2": 1.95, "asymmetry": 0.85}, "C19": {"Vzz_1e21_V_per_m2": -0.85, "asymmetry": 0.32}, "C20": {"Vzz_1e21_V_per_m2": 3.04, "asymmetry": 0.15}, "C21": {"Vzz_1e21_V_per_m2": 1.97, "asymmetry": 0.19}, "C22": {"Vzz_1e21_V_per_m2": 2.63, "asymmetry": 0.22}, "H1": {"Vzz_1e21_V_per_m2": 2.87, "asymmetry": 0.07, "Vzz_axis": "towards a neighbouring C", "isotope": "2H", "quadrupole_coupling_size_MHz": 0.198, "highest_NQR_line_MHz": 0.152}, "H2": {"Vzz_1e21_V_per_m2": 2.88, "asymmetry": 0.06, "Vzz_axis": "towards a neighbouring C", "isotope": "2H", "quadrupole_coupling_size_MHz": 0.199, "highest_NQR_line_MHz": 0.152}, "H3": {"Vzz_1e21_V_per_m2": 2.88, "asymmetry": 0.06, "Vzz_axis": "towards a neighbouring C", "isotope": "2H", "quadrupole_coupling_size_MHz": 0.199, "highest_NQR_line_MHz": 0.153}, "H4": {"Vzz_1e21_V_per_m2": 2.86, "asymmetry": 0.08, "Vzz_axis": "towards a neighbouring C", "isotope": "2H", "quadrupole_coupling_size_MHz": 0.198, "highest_NQR_line_MHz": 0.152}, "H5": {"Vzz_1e21_V_per_m2": 2.87, "asymmetry": 0.06, "Vzz_axis": "towards a neighbouring C", "isotope": "2H", "quadrupole_coupling_size_MHz": 0.198, "highest_NQR_line_MHz": 0.152}, "H6": {"Vzz_1e21_V_per_m2": 2.85, "asymmetry": 0.07, "Vzz_axis": "towards a neighbouring C", "isotope": "2H", "quadrupole_coupling_size_MHz": 0.197, "highest_NQR_line_MHz": 0.151}, "H7": {"Vzz_1e21_V_per_m2": 2.85, "asymmetry": 0.08, "Vzz_axis": "towards a neighbouring C", "isotope": "2H", "quadrupole_coupling_size_MHz": 0.197, "highest_NQR_line_MHz": 0.151}, "H8": {"Vzz_1e21_V_per_m2": 2.8, "asymmetry": 0.1, "Vzz_axis": "towards a neighbouring C", "isotope": "2H", "quadrupole_coupling_size_MHz": 0.194, "highest_NQR_line_MHz": 0.15}, "H9": {"Vzz_1e21_V_per_m2": 2.86, "asymmetry": 0.06, "Vzz_axis": "towards a neighbouring C", "isotope": "2H", "quadrupole_coupling_size_MHz": 0.197, "highest_NQR_line_MHz": 0.151}, "H10": {"Vzz_1e21_V_per_m2": 2.88, "asymmetry": 0.1, "Vzz_axis": "towards a neighbouring C", "isotope": "2H", "quadrupole_coupling_size_MHz": 0.199, "highest_NQR_line_MHz": 0.154}, "H11": {"Vzz_1e21_V_per_m2": 2.91, "asymmetry": 0.1, "Vzz_axis": "towards a neighbouring C", "isotope": "2H", "quadrupole_coupling_size_MHz": 0.201, "highest_NQR_line_MHz": 0.156}, "H12": {"Vzz_1e21_V_per_m2": 2.94, "asymmetry": 0.07, "Vzz_axis": "towards a neighbouring C", "isotope": "2H", "quadrupole_coupling_size_MHz": 0.203, "highest_NQR_line_MHz": 0.156}, "H13": {"Vzz_1e21_V_per_m2": 2.89, "asymmetry": 0.05, "Vzz_axis": "towards a neighbouring C", "isotope": "2H", "quadrupole_coupling_size_MHz": 0.2, "highest_NQR_line_MHz": 0.152}, "H14": {"Vzz_1e21_V_per_m2": 2.87, "asymmetry": 0.06, "Vzz_axis": "towards a neighbouring C", "isotope": "2H", "quadrupole_coupling_size_MHz": 0.198, "highest_NQR_line_MHz": 0.152}, "H15": {"Vzz_1e21_V_per_m2": 2.85, "asymmetry": 0.1, "Vzz_axis": "towards a neighbouring C", "isotope": "2H", "quadrupole_coupling_size_MHz": 0.197, "highest_NQR_line_MHz": 0.153}, "H16": {"Vzz_1e21_V_per_m2": 2.86, "asymmetry": 0.06, "Vzz_axis": "towards a neighbouring C", "isotope": "2H", "quadrupole_coupling_size_MHz": 0.198, "highest_NQR_line_MHz": 0.151}, "H17": {"Vzz_1e21_V_per_m2": 2.88, "asymmetry": 0.07, "Vzz_axis": "towards a neighbouring C", "isotope": "2H", "quadrupole_coupling_size_MHz": 0.199, "highest_NQR_line_MHz": 0.153}, "H18": {"Vzz_1e21_V_per_m2": 2.75, "asymmetry": 0.02, "Vzz_axis": "towards a neighbouring C", "isotope": "2H", "quadrupole_coupling_size_MHz": 0.19, "highest_NQR_line_MHz": 0.143}}}, "ground_state": {"method": "r²SCAN+rVV10", "program": "dft", "energy_above_hull_meV_per_atom": 203, "magnetic_order": "none"}, "notes_on_the_results": {"notes": ["Where the asymmetry is near 1, Vzz's sign and axis say little.", "The remaining notes are on the crystal's structure and ground state.", "Its volume ends 5% smaller than in the measured structure from which it began. The calculation leaves out thermal and zero-point expansion."]}, "run_times": {"this_property": ["r²SCAN+rVV10 single point with electric field gradients (80 atoms, 72 k-points): 77 s on 16 vCPUs (Intel Xeon)."]}}